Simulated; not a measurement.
{"formula": "Rb3La2SmS6", "space_group": "C2/m", "property": "orbital make-up of the electronic states", "method": {"name": "r²SCAN+rVV10, with Löwdin's projections of the states", "program": "our DFT code", "known_error": "In our tests on 61 crystals, our DFT code and VASP agreed within 0.05 eV on a centre and 1 point on a share nine times in ten, but another choice of orbitals often changes a share by 10 to 60% of itself, and typically moves a centre by 0.1 eV, or by 0.3 for an early metal's d and 0.7 for a metal's p."}, "notes": ["Our DFT code projects the states on free atoms' orbitals, made orthogonal by Löwdin's method, and our own script averages over energy, so counts and shares are approximate.", "A shell's centre is the mean energy of the middle 80% of its filled states, over all its element's atoms, and its marks are the means around their 10% and 90% points. Its count includes its share of the bonds, so a formally empty shell has one too.", "Energies are from the valence-band top, and states are counted down to −12 eV, or −17 for Rb 4p, La 5d, Sm 5d and S 3p. A shell may have gaps between its marks, so its centre is a mean and needn't be a level. Weight in a distant band can pull a mark far out, and the centre too.", "The shares of the highest filled and the lowest empty state are means over any states that are degenerate with them. Those within 0.3 eV can differ, since a flatter band nearby can outweigh that state.", "The rest of the states lies in shells that aren't named, such as most elements' outer s, or in no orbital, as between the atoms. Most metals' empty p shells aren't projected on, so their neighbours' counts and shares take in part of that weight.", "The d shells of La and Sm are wide enough to take in part of the neighbours' states, so their weight in the filled states can be too high.", "The f shell of La is empty in the free atom, so its count is mixed in from other states, and its weight in the filled states depends much on the projection.", "These states are calculated without spin–orbit coupling, which would split Rb 4p.", "The remaining notes are on the crystal's structure and ground state.", "Sm is calculated as trivalent, with its 4f electrons held in the core, so their moment and levels are left out. Its PAW file is pslibrary's, regenerated with an added f projector that was set by agreement with VASP.", "Sm's empty 4f level may really lie below the conduction band, and narrow the gap.", "The gap in r²SCAN+rVV10 is usually too narrow, unless a real 4f level lies inside it."], "values": {"filled_shells": {"Rb 4p": {"electrons_per_atom": 6.0, "centre_eV": -9.81, "lower_mark_eV": -10.4, "upper_mark_eV": -9.6}, "La 5d": {"electrons_per_atom": 1.7, "centre_eV": null, "lower_mark_eV": null, "upper_mark_eV": -0.8}, "La 4f": {"electrons_per_atom": 0.2, "centre_eV": -0.59, "lower_mark_eV": -3.7, "upper_mark_eV": -0.2}, "Sm 5d": {"electrons_per_atom": 1.8, "centre_eV": null, "lower_mark_eV": null, "upper_mark_eV": -0.8}, "S 3p": {"electrons_per_atom": 4.9, "centre_eV": -1.03, "lower_mark_eV": -1.9, "upper_mark_eV": -0.3}}, "shares_within_0.3_eV_of_the_valence_band_top_percent": {"S 3p": 92, "La 4f": 3, "La 5d": 1, "the rest": 3}, "shares_within_0.3_eV_of_the_conduction_band_bottom_percent": {"La 5d": 47, "Sm 5d": 23, "S 3p": 8, "La 4f": 2, "the rest": 19}, "shares_of_the_highest_filled_state_percent": {"S 3p": 93, "La 4f": 5, "the rest": 2}, "shares_of_the_lowest_empty_state_percent": {"La 5d": 49, "Sm 5d": 24, "S 3p": 7, "the rest": 21}}, "structure": {"cell": {"a": 7.345, "b": 12.722, "c": 7.993, "beta": 107.84}, "sites": [["Rb", "2a", 0, 0, 0], ["Rb", "4g", 0, 0.3327, 0], ["La", "4h", 0, 0.1666, 0.5], ["Sm", "2d", 0, 0.5, 0.5], ["S", "4i", 0.2408, 0, 0.6999], ["S", "8j", 0.2295, 0.337, 0.6997]], "relaxed_in": "r²SCAN+rVV10", "starting_structure": "a calculated one from the Alexandria database"}, "ground_state": {"method": "r²SCAN+rVV10", "program": "our DFT code", "energy_above_hull_meV_per_atom": 2, "magnetic_order_without_4f_moments": "none"}, "notes_on_the_results": {"notes": ["Part of La 5d lies far down, among the s bands, which pull its lower mark down to −10.8 eV, and can pull its centre too, which comes out at −2.44 eV, so neither is given as a value.", "Part of Sm 5d lies far down, among the s bands, which pull its lower mark down to −10.6 eV, and can pull its centre too, which comes out at −2.33 eV, so neither is given as a value.", "The highest energy at which Rb 4p holds most of the states is −9.32 eV, and the next band begins 6.90 eV above that."]}, "run_times": {"this_property": ["Our DFT code, r²SCAN+rVV10 single point with density of states (12 atoms, 4×4×4 k-mesh, 648-point k-mesh for the density of states): 23 s on 16 vCPUs (AMD EPYC)."]}}